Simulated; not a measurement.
{"formula": "La2O2Te", "space_group": "I4/mmm", "property": "Bader charges", "method": {"name": "r²SCAN, with Bader's analysis of the density", "program": "our DFT code", "known_error": "In our tests on over 100 crystals, our DFT code's and VASP's mean charges of an element differed by 0.01 e in the median, and by about 0.3 e at most, in perchlorates, where our DFT code's match a calculation with all the electrons."}, "notes": ["A Bader charge is not an oxidation state: in a salt it's usually smaller, and in an alloy it also counts how the atoms share the space.", "Our own script averages the atoms' charges, and gives any maximum of the density on a bond between two like atoms of a non-metal or metalloid to those atoms.", "The values leave out spin–orbit coupling.", "The remaining notes are on the crystal's structure and ground state.", "The gap in r²SCAN is typically 20 to 30% too narrow, by our tests.", "With spin–orbit coupling a gap in r²SCAN is usually too narrow, so it needn't be nearer the real one than the gap without."], "values": {"mean_charges_e": {"La": 2.02, "O": -1.36, "Te": -1.33}, "mean_basin_volumes_Å3": {"La": 20.4, "O": 13.8, "Te": 43.8}}, "structure": {"cell": {"a": 4.131, "c": 13.159}, "sites": [["La", "4e", 0, 0, 0.3409], ["O", "4d", 0, 0.5, 0.25], ["Te", "2a", 0, 0, 0]], "relaxed_in": "r²SCAN", "starting_structure": "a measured one from the Crystallography Open Database"}, "ground_state": {"method": "r²SCAN", "program": "our DFT code", "energy_above_hull_meV_per_atom": 0, "magnetic_order": "none"}, "run_times": {"this_property": ["Our DFT code, r²SCAN single point with Bader charges (5 atoms, 400 k-points): 5 s on 4 vCPUs (AMD EPYC)."]}}